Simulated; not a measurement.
{"material": "amorphous Ta₂O₅ on InAs", "family": "amorphous insulators on silicon, germanium and other cubic channels", "design": {"channel": "InAs", "host": "Ta", "guest": null, "share": 0.2, "nitrogen": 0}, "what": "one periodic stack of amorphous Ta₂O₅ and InAs(001), with two interfaces", "formula": "In48Ta42As40O117", "method": "A stack is periodic, with two abrupt interfaces on InAs(001), and has no native oxide, interlayer, hydrogen or fixed charge. Both of the channel's faces end in In. The insulator has just enough extra anions to take the electrons of the faces' cut bonds. The insulator was melted and quenched between the faces by the learned potential PET-MAD, with every mass set to 25 u, under restraints that keep the channel whole, its back bonds free of anions, the anions apart and the film unpolarised. Then r²SCAN relaxed it for up to about eight steps at one k-point, with the channel's inner planes held, and lined up the two sides by the potentials at their atoms. The insulator's edges are medians over 6 cells of the glass alone, which PET-MAD quenched and r²SCAN relaxed. They are from PBE0 with 1/ε∞ of exact exchange, in one snapshot of PET-MAD's zero-point and 300 K vibrations. The channel's edges are HSE06's at r²SCAN's lattice, with the valence edge raised as spin–orbit coupling raises r²SCAN's. The code is our DFT code, but for the channel's lattice and spin–orbit shift and the glass's ε∞, which are VASP's.", "check_against_measurements": {"summary": "This method failed its check, against internal photoemission from one group on 12 channels and photoemission from seven groups on silicon. Between channels, a change in the insulator's conduction edge over the channel's valence edge was 0.68 eV off (root mean square), where 0.5 was allowed and predicting no change gives 0.70. A change of insulator was 0.69 eV off for electrons, against 0.64, and 0.87 for holes, against 0.92. Without silica, both were about twice as far off as predicting no change. Against internal photoemission, the conduction edges of insulators other than silica lay 0.5 eV too low on silicon, on average, and 0.5 eV too high on germanium. Barriers for holes were 0.7 eV too high on average, and Al₂O₃'s and HfO₂'s on silicon 0.9 to 2.3 eV too high. Nine of the alloy channels weren't compared, SiGe among them. The channel's gap, which the barrier for electrons subtracts, is unchecked, as are the density, the permittivity and the bonds.", "properties": {}}, "caveats": ["The potential feels no long-range field, and it sets where the ions near the interface end up, and so the interface's dipole. Melting eight pairs again in r²SCAN moved their mean barriers by up to 0.7 eV, and the standard errors leave that out.", "A stack has a gap if r²SCAN gives it over 0.3 eV at its one k-point. The others are averaged in, and the mean is unsound if they are the majority.", "By our own rule, a cell is partly crystallised if its cations' strongest Bragg peak is over half a perfect crystal's. Glassy ones have 0.15 to 0.4 of it, and some lie between.", "The hybrid's gaps of these glasses can miss those of real films by about 2 eV either way. Silica's is 9.9 eV against a measured 8.9 (Afanas'ev and Stesmans, 2000)."], "this_stack": {"electron_barrier_ev": 2.513, "hole_barrier_ev": 2.93, "r2scan_gap_at_one_k_point_ev": 1.258}, "mean_of_all_stacks": {"electron_barrier_ev": 2.494, "hole_barrier_ev": 2.949, "percent_with_a_gap": 100.0}, "partly_crystallised": false, "strongest_bragg_peak_of_the_cations": 0.158, "mean_atom_of_the_channel_faces": {"bonds_to_insulator_anions": 2.438, "bonds_to_insulator_cations": 0.188, "bonds_along_the_face": 0.0, "share_with_under_four_bonds": 0.0}, "largest_force_left_ev_angstrom": 0.276, "quench_ps": 13.8, "structure_from_learned_potential": {"lattice_angstrom": [[12.219, 0.0, 0.0], [0.0, 12.219, 0.0], [0.0, 0.0, 34.518]], "sites_fractional": [["In", 0.9807, 0.9815, 0.4363], ["In", 0.2648, 0.2768, 0.4247], ["In", 0.0759, 0.4887, 0.4599], ["In", 0.2575, 0.7549, 0.4458], ["In", 0.4817, 0.9846, 0.4379], ["In", 0.7369, 0.2965, 0.4545], ["In", 0.4982, 0.5026, 0.4414], ["In", 0.7563, 0.7415, 0.4374], ["As", 0.1124, 0.3891, 0.392], ["As", 0.378, 0.1216, 0.3909], ["As", 0.117, 0.8563, 0.3965], ["As", 0.3731, 0.629, 0.3992], ["As", 0.6297, 0.3859, 0.3973], ["As", 0.861, 0.1355, 0.4029], ["As", 0.626, 0.8737, 0.3988], ["As", 0.8857, 0.6011, 0.4037], ["In", 0.9888, 0.2408, 0.3539], ["In", 0.2406, 0.9896, 0.354], ["In", 0.9877, 0.7354, 0.3548], ["In", 0.2526, 0.5062, 0.3521], ["In", 0.5075, 0.255, 0.3533], ["In", 0.7548, 0.0079, 0.3545], ["In", 0.4987, 0.7498, 0.3534], ["In", 0.7577, 0.5049, 0.3538], ["As", 0.125, 0.125, 0.3097], ["As", 0.375, 0.375, 0.3097], ["As", 0.125, 0.625, 0.3097], ["As", 0.375, 0.875, 0.3097], ["As", 0.625, 0.125, 0.3097], ["As", 0.875, 0.375, 0.3097], ["As", 0.625, 0.625, 0.3097], ["As", 0.875, 0.875, 0.3097], ["In", 0.0, 0.0, 0.2655], ["In", 0.25, 0.25, 0.2655], ["In", 0.0, 0.5, 0.2655], ["In", 0.25, 0.75, 0.2655], ["In", 0.5, 0.0, 0.2655], ["In", 0.75, 0.25, 0.2655], ["In", 0.5, 0.5, 0.2655], ["In", 0.75, 0.75, 0.2655], ["As", 0.125, 0.375, 0.2212], ["As", 0.375, 0.125, 0.2212], ["As", 0.125, 0.875, 0.2212], ["As", 0.375, 0.625, 0.2212], ["As", 0.625, 0.375, 0.2212], ["As", 0.875, 0.125, 0.2212], ["As", 0.625, 0.875, 0.2212], ["As", 0.875, 0.625, 0.2212], ["In", 0.0, 0.25, 0.177], ["In", 0.25, 0.0, 0.177], ["In", 0.0, 0.75, 0.177], ["In", 0.25, 0.5, 0.177], ["In", 0.5, 0.25, 0.177], ["In", 0.75, 0.0, 0.177], ["In", 0.5, 0.75, 0.177], ["In", 0.75, 0.5, 0.177], ["As", 0.125, 0.125, 0.1327], ["As", 0.375, 0.375, 0.1327], ["As", 0.125, 0.625, 0.1327], ["As", 0.375, 0.875, 0.1327], ["As", 0.625, 0.125, 0.1327], ["As", 0.875, 0.375, 0.1327], ["As", 0.625, 0.625, 0.1327], ["As", 0.875, 0.875, 0.1327], ["In", 0.9979, 0.9989, 0.0889], ["In", 0.2479, 0.2524, 0.0901], ["In", 0.9922, 0.5114, 0.0897], ["In", 0.2511, 0.7469, 0.0875], ["In", 0.491, 0.0087, 0.0897], ["In", 0.742, 0.2569, 0.0883], ["In", 0.5041, 0.4956, 0.0894], ["In", 0.7553, 0.7458, 0.0889], ["As", 0.1224, 0.3835, 0.0477], ["As", 0.3952, 0.1585, 0.0458], ["As", 0.1357, 0.8876, 0.044], ["As", 0.379, 0.6154, 0.0445], ["As", 0.6383, 0.3955, 0.0415], ["As", 0.8573, 0.116, 0.0474], ["As", 0.6205, 0.8771, 0.0507], ["As", 0.9018, 0.6539, 0.0441], ["In", 0.9821, 0.2581, 0.0128], ["In", 0.2466, 0.0497, 0.0121], ["In", 0.0164, 0.817, 0.9869], ["In", 0.282, 0.4607, 0.004], ["In", 0.528, 0.2787, 0.9905], ["In", 0.7097, 0.0183, 0.0021], ["In", 0.5261, 0.7336, 0.007], ["In", 0.7933, 0.5181, 0.0009], ["O", 0.1761, 0.1274, 0.7933], ["Ta", 0.6592, 0.8568, 0.8589], ["O", 0.1241, 0.973, 0.736], ["Ta", 0.6535, 0.8519, 0.6162], ["Ta", 0.6316, 0.3285, 0.8851], ["O", 0.1448, 0.1292, 0.6841], ["O", 0.0388, 0.9195, 0.5986], ["O", 0.6659, 0.5702, 0.7953], ["Ta", 0.8807, 0.7577, 0.7838], ["O", 0.5942, 0.2223, 0.4762], ["Ta", 0.3202, 0.1863, 0.7955], ["O", 0.1304, 0.1128, 0.8929], ["Ta", 0.2706, 0.6325, 0.5276], ["Ta", 0.6178, 0.1446, 0.6071], ["Ta", 0.735, 0.7675, 0.9404], ["O", 0.9462, 0.5147, 0.9621], ["O", 0.9496, 0.223, 0.7085], ["O", 0.8426, 0.5135, 0.8367], ["O", 0.2426, 0.619, 0.8107], ["O", 0.8679, 0.1022, 0.5715], ["Ta", 0.8057, 0.2551, 0.9422], ["Ta", 0.8882, 0.9695, 0.6031], ["O", 0.5917, 0.557, 0.7115], ["O", 0.7026, 0.0143, 0.6107], ["O", 0.1546, 0.9223, 0.8191], ["O", 0.0595, 0.4887, 0.8082], ["O", 0.1338, 0.2841, 0.6311], ["O", 0.3982, 0.3674, 0.4555], ["Ta", 0.0735, 0.0911, 0.9432], ["O", 0.2341, 0.0583, 0.9515], ["O", 0.9874, 0.4578, 0.5086], ["Ta", 0.2507, 0.0354, 0.7087], ["O", 0.3064, 0.1429, 0.5994], ["O", 0.763, 0.4997, 0.6569], ["O", 0.1286, 0.0476, 0.4583], ["O", 0.7705, 0.8661, 0.8939], ["O", 0.847, 0.8924, 0.5566], ["O", 0.2983, 0.5762, 0.5818], ["Ta", 0.1548, 0.8821, 0.5645], ["Ta", 0.4415, 0.7036, 0.9173], ["Ta", 0.6136, 0.2577, 0.7804], ["O", 0.3303, 0.0125, 0.664], ["O", 0.6298, 0.8012, 0.5677], ["Ta", 0.1099, 0.6269, 0.839], ["O", 0.2891, 0.9179, 0.594], ["Ta", 0.3467, 0.41, 0.9122], ["O", 0.5694, 0.6089, 0.4818], ["O", 0.0444, 0.8486, 0.5238], ["O", 0.4167, 0.5542, 0.9243], ["O", 0.9097, 0.8164, 0.4558], ["O", 0.2115, 0.9939, 0.5308], ["O", 0.6336, 0.2193, 0.5598], ["Ta", 0.2618, 0.2858, 0.6007], ["O", 0.2872, 0.9559, 0.8853], ["O", 0.2022, 0.4761, 0.9477], ["O", 0.1018, 0.1401, 0.9968], ["Ta", 0.2603, 0.0403, 0.4826], ["O", 0.3254, 0.1289, 0.7402], ["O", 0.9497, 0.082, 0.6407], ["Ta", 0.793, 0.3806, 0.6242], ["O", 0.6567, 0.9166, 0.9549], ["O", 0.6676, 0.0444, 0.5155], ["O", 0.459, 0.6075, 0.6467], ["O", 0.9222, 0.3223, 0.6411], ["O", 0.5696, 0.1105, 0.9804], ["Ta", 0.812, 0.0862, 0.5204], ["O", 0.7689, 0.6555, 0.9012], ["O", 0.3208, 0.9189, 0.4527], ["O", 0.8038, 0.0503, 0.726], ["O", 0.8365, 0.3408, 0.9877], ["O", 0.5545, 0.392, 0.7634], ["O", 0.8325, 0.4205, 0.5737], ["O", 0.5888, 0.4727, 0.6171], ["O", 0.6496, 0.3189, 0.9442], ["Ta", 0.5869, 0.0565, 0.9253], ["O", 0.7696, 0.4456, 0.4863], ["O", 0.5641, 0.9508, 0.7474], ["O", 0.6049, 0.7176, 0.8444], ["O", 0.382, 0.8793, 0.8084], ["O", 0.2777, 0.268, 0.9128], ["Ta", 0.5373, 0.1536, 0.5186], ["O", 0.353, 0.7323, 0.5025], ["Ta", 0.4002, 0.0134, 0.6136], ["O", 0.3921, 0.3711, 0.9701], ["O", 0.7512, 0.1116, 0.9458], ["O", 0.7961, 0.3142, 0.893], ["O", 0.8602, 0.7923, 0.9681], ["O", 0.7262, 0.7704, 0.498], ["O", 0.4355, 0.0918, 0.9233], ["Ta", 0.435, 0.5326, 0.6009], ["O", 0.8032, 0.7391, 0.8277], ["O", 0.7184, 0.1253, 0.7857], ["O", 0.4055, 0.7683, 0.9636], ["O", 0.5833, 0.7506, 0.9145], ["O", 0.4906, 0.7142, 0.7585], ["O", 0.4289, 0.2616, 0.5322], ["O", 0.3012, 0.3355, 0.7982], ["Ta", 0.9166, 0.4816, 0.7919], ["O", 0.5017, 0.0604, 0.5724], ["O", 0.7153, 0.2685, 0.7367], ["O", 0.6546, 0.7183, 0.646], ["O", 0.643, 0.4862, 0.8775], ["Ta", 0.3187, 0.3481, 0.5046], ["O", 0.2203, 0.3247, 0.5522], ["O", 0.0986, 0.6959, 0.9565], ["O", 0.8302, 0.2162, 0.4957], ["O", 0.5145, 0.9051, 0.6298], ["O", 0.6979, 0.9368, 0.8153], ["Ta", 0.6173, 0.5734, 0.6586], ["O", 0.8873, 0.3404, 0.7751], ["O", 0.4717, 0.5282, 0.822], ["O", 0.3302, 0.8944, 0.728], ["O", 0.7712, 0.8315, 0.7522], ["O", 0.4411, 0.048, 0.4928], ["Ta", 0.8993, 0.811, 0.5108], ["O", 0.3739, 0.7514, 0.8726], ["O", 0.2845, 0.4631, 0.8658], ["Ta", 0.6184, 0.6758, 0.5272], ["Ta", 0.4432, 0.8559, 0.7601], ["Ta", 0.0212, 0.2008, 0.6608], ["Ta", 0.849, 0.1921, 0.7495], ["O", 0.0178, 0.7077, 0.8098], ["Ta", 0.7123, 0.6008, 0.8518], ["Ta", 0.7124, 0.9743, 0.7616], ["O", 0.5037, 0.6177, 0.5616], ["O", 0.4821, 0.1805, 0.7855], ["Ta", 0.0705, 0.5589, 0.9384], ["O", 0.2832, 0.1919, 0.481], ["O", 0.4762, 0.3492, 0.8924], ["Ta", 0.0675, 0.0087, 0.7842], ["O", 0.1872, 0.3704, 0.477], ["O", 0.3749, 0.3845, 0.6129], ["O", 0.9532, 0.1174, 0.7832], ["O", 0.6498, 0.3074, 0.8297], ["O", 0.7032, 0.2586, 0.6324], ["O", 0.6191, 0.1671, 0.8898], ["Ta", 0.3333, 0.4911, 0.8085], ["O", 0.4999, 0.134, 0.64], ["O", 0.7199, 0.5872, 0.5473], ["O", 0.9591, 0.2047, 0.9452], ["O", 0.9549, 0.8958, 0.7842], ["O", 0.5606, 0.951, 0.8836], ["O", 0.1876, 0.736, 0.5603], ["O", 0.9038, 0.6582, 0.5203], ["O", 0.1638, 0.7477, 0.868], ["O", 0.3484, 0.4963, 0.5164], ["O", 0.378, 0.5199, 0.7576], ["O", 0.0466, 0.561, 0.8847], ["Ta", 0.852, 0.5027, 0.5253], ["Ta", 0.5392, 0.548, 0.7655], ["O", 0.8971, 0.9895, 0.4918], ["Ta", 0.2933, 0.1169, 0.9008], ["O", 0.6713, 0.6658, 0.9793], ["O", 0.8891, 0.6084, 0.761], ["O", 0.8123, 0.8643, 0.6324], ["Ta", 0.2674, 0.8537, 0.8493], ["O", 0.1684, 0.6212, 0.4849], ["O", 0.0163, 0.9561, 0.9495], ["O", 0.3395, 0.1423, 0.847]]}, "structure_after_r2scan": {"lattice_angstrom": [[12.219, 0.0, 0.0], [0.0, 12.219, 0.0], [0.0, 0.0, 34.518]], "sites_fractional": [["In", 0.9854, 0.9821, 0.4355], ["In", 0.2637, 0.273, 0.4271], ["In", 0.1093, 0.5, 0.4677], ["In", 0.2485, 0.7521, 0.4383], ["In", 0.4838, 0.973, 0.4378], ["In", 0.7473, 0.2856, 0.4535], ["In", 0.5026, 0.492, 0.4389], ["In", 0.7523, 0.7326, 0.4379], ["As", 0.1152, 0.3975, 0.3965], ["As", 0.3761, 0.1162, 0.3929], ["As", 0.1122, 0.8565, 0.3929], ["As", 0.3795, 0.6261, 0.398], ["As", 0.6335, 0.3748, 0.3965], ["As", 0.8658, 0.1366, 0.4027], ["As", 0.6302, 0.8712, 0.3982], ["As", 0.8829, 0.5962, 0.4037], ["In", 0.9934, 0.2469, 0.3551], ["In", 0.2411, 0.9909, 0.3534], ["In", 0.9806, 0.7292, 0.3542], ["In", 0.253, 0.5054, 0.3526], ["In", 0.5039, 0.2501, 0.3538], ["In", 0.7561, 0.0088, 0.3547], ["In", 0.5013, 0.751, 0.3529], ["In", 0.7544, 0.5031, 0.3537], ["As", 0.125, 0.125, 0.3097], ["As", 0.375, 0.375, 0.3097], ["As", 0.125, 0.625, 0.3097], ["As", 0.375, 0.875, 0.3097], ["As", 0.625, 0.125, 0.3097], ["As", 0.875, 0.375, 0.3097], ["As", 0.625, 0.625, 0.3097], ["As", 0.875, 0.875, 0.3097], ["In", 0.0, 0.0, 0.2655], ["In", 0.25, 0.25, 0.2655], ["In", 0.0, 0.5, 0.2655], ["In", 0.25, 0.75, 0.2655], ["In", 0.5, 0.0, 0.2655], ["In", 0.75, 0.25, 0.2655], ["In", 0.5, 0.5, 0.2655], ["In", 0.75, 0.75, 0.2655], ["As", 0.125, 0.375, 0.2212], ["As", 0.375, 0.125, 0.2212], ["As", 0.125, 0.875, 0.2212], ["As", 0.375, 0.625, 0.2212], ["As", 0.625, 0.375, 0.2212], ["As", 0.875, 0.125, 0.2212], ["As", 0.625, 0.875, 0.2212], ["As", 0.875, 0.625, 0.2212], ["In", 0.0, 0.25, 0.177], ["In", 0.25, 0.0, 0.177], ["In", 0.0, 0.75, 0.177], ["In", 0.25, 0.5, 0.177], ["In", 0.5, 0.25, 0.177], ["In", 0.75, 0.0, 0.177], ["In", 0.5, 0.75, 0.177], ["In", 0.75, 0.5, 0.177], ["As", 0.125, 0.125, 0.1327], ["As", 0.375, 0.375, 0.1327], ["As", 0.125, 0.625, 0.1327], ["As", 0.375, 0.875, 0.1327], ["As", 0.625, 0.125, 0.1327], ["As", 0.875, 0.375, 0.1327], ["As", 0.625, 0.625, 0.1327], ["As", 0.875, 0.875, 0.1327], ["In", 0.0022, 0.9944, 0.089], ["In", 0.2505, 0.2504, 0.0898], ["In", 0.9945, 0.5101, 0.0891], ["In", 0.2509, 0.7463, 0.0874], ["In", 0.4908, 0.0094, 0.0895], ["In", 0.7439, 0.2538, 0.0882], ["In", 0.5057, 0.495, 0.0884], ["In", 0.7555, 0.7443, 0.0878], ["As", 0.125, 0.3812, 0.0468], ["As", 0.3953, 0.1563, 0.0443], ["As", 0.1355, 0.8828, 0.0421], ["As", 0.3757, 0.6131, 0.0437], ["As", 0.6404, 0.3904, 0.0404], ["As", 0.8566, 0.1069, 0.0482], ["As", 0.619, 0.8775, 0.0503], ["As", 0.9006, 0.6493, 0.0417], ["In", 0.9877, 0.2454, 0.0161], ["In", 0.2457, 0.0469, 0.0102], ["In", 0.0129, 0.8078, 0.9856], ["In", 0.2837, 0.4572, 0.0018], ["In", 0.5314, 0.2741, 0.9882], ["In", 0.7092, 0.0139, 0.0005], ["In", 0.5141, 0.7407, 0.0068], ["In", 0.8123, 0.4916, 0.0014], ["O", 0.1763, 0.1215, 0.7902], ["Ta", 0.6461, 0.8488, 0.8591], ["O", 0.1248, 0.9594, 0.7355], ["Ta", 0.6633, 0.8363, 0.6167], ["Ta", 0.6371, 0.3212, 0.884], ["O", 0.1494, 0.1163, 0.6833], ["O", 0.0462, 0.909, 0.596], ["O", 0.6723, 0.5551, 0.7957], ["Ta", 0.8833, 0.749, 0.7823], ["O", 0.603, 0.215, 0.4759], ["Ta", 0.3214, 0.1758, 0.7931], ["O", 0.1336, 0.0993, 0.8897], ["Ta", 0.3207, 0.6338, 0.5329], ["Ta", 0.6291, 0.1313, 0.6073], ["Ta", 0.7287, 0.7667, 0.9398], ["O", 0.9524, 0.4977, 0.9602], ["O", 0.9537, 0.2121, 0.708], ["O", 0.8482, 0.505, 0.8374], ["O", 0.2461, 0.6081, 0.8085], ["O", 0.8721, 0.0961, 0.5723], ["Ta", 0.8111, 0.2425, 0.9403], ["Ta", 0.8963, 0.9613, 0.6024], ["O", 0.6164, 0.5469, 0.7144], ["O", 0.7118, 0.9993, 0.6106], ["O", 0.1602, 0.9186, 0.818], ["O", 0.0587, 0.4816, 0.8054], ["O", 0.1414, 0.2755, 0.6327], ["O", 0.4008, 0.3618, 0.4561], ["Ta", 0.0743, 0.0798, 0.9399], ["O", 0.2361, 0.0522, 0.9494], ["O", 0.0082, 0.4751, 0.5133], ["Ta", 0.2523, 0.0198, 0.7072], ["O", 0.3161, 0.1326, 0.6005], ["O", 0.7927, 0.4932, 0.6589], ["O", 0.1422, 0.0429, 0.4536], ["O", 0.7621, 0.8646, 0.8911], ["O", 0.853, 0.8914, 0.5538], ["O", 0.3363, 0.5796, 0.5862], ["Ta", 0.1625, 0.8746, 0.5617], ["Ta", 0.4426, 0.6953, 0.9157], ["Ta", 0.6152, 0.2455, 0.7794], ["O", 0.3352, 0.9965, 0.663], ["O", 0.6361, 0.7791, 0.5696], ["Ta", 0.1126, 0.6186, 0.8359], ["O", 0.2978, 0.9127, 0.591], ["Ta", 0.3509, 0.4013, 0.9108], ["O", 0.586, 0.5986, 0.4759], ["O", 0.0535, 0.8361, 0.5216], ["O", 0.4231, 0.5454, 0.9233], ["O", 0.9041, 0.8194, 0.4536], ["O", 0.2102, 0.9913, 0.529], ["O", 0.646, 0.2037, 0.559], ["Ta", 0.2712, 0.274, 0.6033], ["O", 0.2952, 0.9462, 0.8843], ["O", 0.2078, 0.4715, 0.9454], ["O", 0.1018, 0.1368, 0.9928], ["Ta", 0.2675, 0.0325, 0.4815], ["O", 0.3292, 0.112, 0.7385], ["O", 0.9584, 0.07, 0.6402], ["Ta", 0.7939, 0.3749, 0.623], ["O", 0.651, 0.9142, 0.953], ["O", 0.6768, 0.0329, 0.5123], ["O", 0.4906, 0.5849, 0.6482], ["O", 0.9237, 0.3067, 0.6387], ["O", 0.5696, 0.1061, 0.9794], ["Ta", 0.8204, 0.0775, 0.5209], ["O", 0.7671, 0.6519, 0.9017], ["O", 0.3277, 0.899, 0.4564], ["O", 0.8039, 0.0409, 0.7252], ["O", 0.8472, 0.3215, 0.987], ["O", 0.5576, 0.3803, 0.7619], ["O", 0.8376, 0.4173, 0.5731], ["O", 0.6248, 0.4468, 0.6226], ["O", 0.6549, 0.3121, 0.9432], ["Ta", 0.5853, 0.0514, 0.9239], ["O", 0.7956, 0.4321, 0.4836], ["O", 0.5651, 0.9387, 0.7436], ["O", 0.6084, 0.7039, 0.8421], ["O", 0.3877, 0.8668, 0.8071], ["O", 0.2775, 0.2612, 0.9101], ["Ta", 0.5491, 0.1411, 0.5179], ["O", 0.44, 0.7145, 0.5204], ["Ta", 0.4101, 0.0007, 0.6131], ["O", 0.3927, 0.3641, 0.9688], ["O", 0.7522, 0.1018, 0.9453], ["O", 0.799, 0.3043, 0.8913], ["O", 0.8542, 0.7921, 0.9674], ["O", 0.721, 0.7684, 0.4971], ["O", 0.4357, 0.0927, 0.9223], ["Ta", 0.4646, 0.5068, 0.6033], ["O", 0.8099, 0.7286, 0.8266], ["O", 0.7206, 0.114, 0.7857], ["O", 0.4015, 0.7641, 0.9606], ["O", 0.5805, 0.7545, 0.9093], ["O", 0.4965, 0.7007, 0.757], ["O", 0.4423, 0.2514, 0.5322], ["O", 0.304, 0.3254, 0.7956], ["Ta", 0.9142, 0.4727, 0.7908], ["O", 0.5101, 0.0478, 0.5716], ["O", 0.7157, 0.2545, 0.7352], ["O", 0.6733, 0.7081, 0.6492], ["O", 0.6486, 0.4779, 0.8771], ["Ta", 0.3295, 0.3368, 0.507], ["O", 0.2336, 0.3142, 0.5545], ["O", 0.0949, 0.6862, 0.9551], ["O", 0.8374, 0.2071, 0.4964], ["O", 0.5236, 0.8911, 0.6294], ["O", 0.6837, 0.9218, 0.8131], ["Ta", 0.6472, 0.5615, 0.6624], ["O", 0.8845, 0.3312, 0.7739], ["O", 0.476, 0.5151, 0.8211], ["O", 0.3315, 0.8765, 0.7267], ["O", 0.7733, 0.8229, 0.7509], ["O", 0.4466, 0.0405, 0.4918], ["Ta", 0.9047, 0.8086, 0.5085], ["O", 0.3714, 0.7369, 0.8714], ["O", 0.2894, 0.4548, 0.8642], ["Ta", 0.6157, 0.6681, 0.5234], ["Ta", 0.4467, 0.842, 0.758], ["Ta", 0.0243, 0.1927, 0.6601], ["Ta", 0.8509, 0.1817, 0.7487], ["O", 0.0256, 0.7004, 0.8048], ["Ta", 0.719, 0.5939, 0.8522], ["Ta", 0.7106, 0.9636, 0.7605], ["O", 0.5399, 0.5649, 0.5619], ["O", 0.4837, 0.1689, 0.7836], ["Ta", 0.0736, 0.5495, 0.9361], ["O", 0.29, 0.1845, 0.4829], ["O", 0.4803, 0.3404, 0.8919], ["Ta", 0.069, 1.0, 0.7832], ["O", 0.1945, 0.3613, 0.4803], ["O", 0.3896, 0.3685, 0.615], ["O", 0.954, 0.1089, 0.7826], ["O", 0.6492, 0.2983, 0.8285], ["O", 0.7132, 0.2435, 0.6318], ["O", 0.6241, 0.1595, 0.8885], ["Ta", 0.3371, 0.4801, 0.807], ["O", 0.5101, 0.1195, 0.6396], ["O", 0.7315, 0.5839, 0.5398], ["O", 0.9595, 0.189, 0.9381], ["O", 0.9545, 0.8896, 0.7849], ["O", 0.5504, 0.95, 0.8817], ["O", 0.2156, 0.7335, 0.5563], ["O", 0.9074, 0.6582, 0.5156], ["O", 0.1642, 0.7417, 0.8643], ["O", 0.3593, 0.4846, 0.5195], ["O", 0.3845, 0.5096, 0.7564], ["O", 0.0519, 0.5545, 0.8824], ["Ta", 0.8608, 0.499, 0.5244], ["Ta", 0.5459, 0.5364, 0.7659], ["O", 0.9148, 0.99, 0.4919], ["Ta", 0.2942, 0.1096, 0.8986], ["O", 0.6517, 0.6809, 0.9769], ["O", 0.8879, 0.5997, 0.7598], ["O", 0.8248, 0.8505, 0.63], ["Ta", 0.2719, 0.8466, 0.8475], ["O", 0.2236, 0.6338, 0.4847], ["O", 0.02, 0.9443, 0.9476], ["O", 0.3396, 0.1315, 0.8445]]}, "definitions": "The barrier for holes is the channel's valence edge less the insulator's, and that for electrons is the insulator's conduction edge less the channel's. By our own rule, the glass's valence edge passes over one filled level for every 20 anions, which in oxides usually puts it 0.2 to 0.7 eV under the highest, and with nitrogen can put it further. Its conduction edge passes over up to as many empty levels that are spread over fewer than ten atoms.", "run_times": ["r²SCAN and HSE06 on the channel's crystal in our DFT code (8 atoms): 52 s on 16 vCPUs (AMD EPYC).", "melt, quench and vibrations of the glass with PET-MAD, 6 runs (98 atoms): 900 to 1,981 s each on 4 vCPUs (AMD EPYC, Intel Xeon).", "r²SCAN relaxation of the glass in our DFT code, 6 runs (98 atoms): 135 to 507 s each on 16 vCPUs (AMD EPYC, Intel Xeon).", "levels of the glass in our DFT code, once with HSE06 and twice with dielectric-dependent PBE0, 6 runs (98 atoms): 205 to 414 s each on 16 vCPUs (AMD EPYC).", "melt and quench of the insulator on the channel with PET-MAD, 10 runs (247 atoms): 694 to 2,693 s each on 16 vCPUs (AMD EPYC, Intel Xeon).", "r²SCAN relaxation of the stack in our DFT code, 10 runs (247 atoms): 261 to 708 s each on 16 vCPUs (AMD EPYC, Intel Xeon)."]}